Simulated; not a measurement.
{"series": "Permittivity and gap: rutile TiO₂, as a (001) film strained towards the lattice of WO₂", "what_changes": "the share of the misfit", "about": "These values are gathered from the members' own records, and the series may have further members that aren't given here. A pair of members is compared in the methods that have both. The methods disagree on it if two put it in opposite orders, each by more than any stated margin, and it's otherwise too close to tell if one is within that margin. Signs are counted likewise. A percentage is null where the mean size is within the margin. Agreement between methods doesn't show that they're right.", "quantities": [{"quantity": "1000 over the static permittivity normal to the film", "methods_and_checks": ["DFT in VASP at 0 K, in small ordered cells, from structures that the learned potential PET-MAD proposed. Each functional has its own relaxations. A ferroelectric cell's permittivity is that of one frozen domain. So a dopant or strain that makes it more polar can lower it here, and yet raise it at room temperature, by bringing the Curie point nearer. No such permittivity has a check against measurements. Of the checks against measurements that bear on such cells, r²SCAN+rVV10 passed 1 and missed 3, as the members' records say. Undoped rutile TiO₂ is much too soft here. Its permittivity in r²SCAN+rVV10 is about 270 along a and 440 along c, against a measured 90 and 167 at room temperature, and 115 and 251 at 4 K (Samara and Peercy). So it probably turns polar too readily with strain or dopants. In PBEsol even the stress-free crystal distorts, by its vibration at (½, ½, ¼), which the real one doesn't."], "members": [{"member": "0%", "note": "Its own record lists a doubt.", "r²SCAN+rVV10": 2.3, "PBEsol": 1.1, "LDA": 3.0}, {"member": "25%", "note": "Its own record lists a doubt.", "r²SCAN+rVV10": 3.1, "PBEsol": 2.6, "LDA": 2.2}, {"member": "50%", "r²SCAN+rVV10": 5.6, "PBEsol": 5.2, "LDA": 4.6}, {"member": "100%", "r²SCAN+rVV10": 13.6, "PBEsol": 13.8, "LDA": 13.8}], "agreement": {"margin": 0.4, "all methods": {"on_each_member's_sign": {"agree": 4, "disagree": 0}, "on_each_pair's_order": {"agree": 5, "disagree": 1}}, "PBEsol against r²SCAN+rVV10": {"on_each_member's_sign": {"agree": 4, "disagree": 0}, "on_each_pair's_order": {"agree": 6, "disagree": 0}, "mean_difference": -0.475, "mean_absolute_difference_as_percent_of_the_mean_size": 9.3, "mean_absolute_difference_in_changes_between_members_as_percent_of_their_mean_size": 11.8}, "LDA against r²SCAN+rVV10": {"on_each_member's_sign": {"agree": 4, "disagree": 0}, "on_each_pair's_order": {"agree": 5, "disagree": 1}, "mean_difference": -0.25, "mean_absolute_difference_as_percent_of_the_mean_size": 11.4, "mean_absolute_difference_in_changes_between_members_as_percent_of_their_mean_size": 17.0}}}, {"quantity": "1000 over the mean static permittivity", "methods_and_checks": ["DFT in VASP at 0 K, in small ordered cells, from structures that the learned potential PET-MAD proposed. Each functional has its own relaxations. A ferroelectric cell's permittivity is that of one frozen domain. So a dopant or strain that makes it more polar can lower it here, and yet raise it at room temperature, by bringing the Curie point nearer. No such permittivity has a check against measurements. Of the checks against measurements that bear on such cells, r²SCAN+rVV10 passed 1 and missed 3, as the members' records say. Undoped rutile TiO₂ is much too soft here. Its permittivity in r²SCAN+rVV10 is about 270 along a and 440 along c, against a measured 90 and 167 at room temperature, and 115 and 251 at 4 K (Samara and Peercy). So it probably turns polar too readily with strain or dopants. In PBEsol even the stress-free crystal distorts, by its vibration at (½, ½, ¼), which the real one doesn't."], "members": [{"member": "0%", "note": "Its own record lists a doubt.", "r²SCAN+rVV10": 3.1, "PBEsol": 2.0, "LDA": 4.1}, {"member": "25%", "note": "Its own record lists a doubt.", "r²SCAN+rVV10": 4.5, "PBEsol": 4.4, "LDA": 3.4}, {"member": "50%", "r²SCAN+rVV10": 7.8, "PBEsol": 7.9, "LDA": 7.0}, {"member": "100%", "r²SCAN+rVV10": 20.3, "PBEsol": 21.3, "LDA": 21.0}], "agreement": {"margin": 0.4, "all methods": {"on_each_member's_sign": {"agree": 4, "disagree": 0}, "on_each_pair's_order": {"agree": 5, "disagree": 1}}, "PBEsol against r²SCAN+rVV10": {"on_each_member's_sign": {"agree": 4, "disagree": 0}, "on_each_pair's_order": {"agree": 6, "disagree": 0}, "mean_difference": -0.025, "mean_absolute_difference_as_percent_of_the_mean_size": 6.4, "mean_absolute_difference_in_changes_between_members_as_percent_of_their_mean_size": 11.8}, "LDA against r²SCAN+rVV10": {"on_each_member's_sign": {"agree": 4, "disagree": 0}, "on_each_pair's_order": {"agree": 5, "disagree": 1}, "mean_difference": -0.05, "mean_absolute_difference_as_percent_of_the_mean_size": 10.1, "mean_absolute_difference_in_changes_between_members_as_percent_of_their_mean_size": 14.2}}}, {"quantity": "the permittivity between fields of ±1 MV/cm normal to the film", "methods_and_checks": ["DFT in VASP at 0 K, in small ordered cells, from structures that the learned potential PET-MAD proposed. Each functional has its own relaxations. Of the checks against measurements that bear on such cells, r²SCAN+rVV10 passed none and missed 1, as the members' records say."], "members": [{"member": "0%", "note": "Its own record lists a doubt.", "r²SCAN+rVV10": 304.0, "PBEsol": 415.0, "LDA": 272.0}, {"member": "25%", "note": "The field switches it in PBEsol. Its own record lists a doubt.", "r²SCAN+rVV10": 403.0, "PBEsol": 510.0, "LDA": 375.0}, {"member": "50%", "r²SCAN+rVV10": 187.0, "PBEsol": 209.0, "LDA": 244.0}, {"member": "100%", "r²SCAN+rVV10": 73.4, "PBEsol": 72.5, "LDA": 72.2}], "agreement": {"margin": 11.2, "all methods": {"on_each_member's_sign": {"agree": 4, "disagree": 0}, "on_each_pair's_order": {"agree": 6, "disagree": 0}}, "PBEsol against r²SCAN+rVV10": {"on_each_member's_sign": {"agree": 4, "disagree": 0}, "on_each_pair's_order": {"agree": 6, "disagree": 0}, "mean_difference": 59.8, "mean_absolute_difference_as_percent_of_the_mean_size": 24.9, "mean_absolute_difference_in_changes_between_members_as_percent_of_their_mean_size": 38.0}, "LDA against r²SCAN+rVV10": {"on_each_member's_sign": {"agree": 4, "disagree": 0}, "on_each_pair's_order": {"agree": 6, "disagree": 0}, "mean_difference": -1.05, "mean_absolute_difference_as_percent_of_the_mean_size": 12.2, "mean_absolute_difference_in_changes_between_members_as_percent_of_their_mean_size": 26.6}}}, {"quantity": "the gap, in eV", "methods_and_checks": ["DFT in VASP at 0 K, in small ordered cells, from structures that the learned potential PET-MAD proposed. Each functional has its own relaxations, but for the hybrids and any G₀W₀, which are on the r²SCAN+rVV10 structures. Of the checks against measurements that bear on such cells, HSE06 passed 1 and missed none, as the members' records say."], "members": [{"member": "0%", "note": "Its own record lists a doubt.", "r²SCAN+rVV10": 2.21, "PBEsol": 1.87, "LDA": 1.84, "HSE06": 3.4, "dielectric-dependent hybrid": 3.0}, {"member": "25%", "note": "Its own record lists a doubt.", "r²SCAN+rVV10": 2.27, "PBEsol": 1.95, "LDA": 1.88, "HSE06": 3.45, "dielectric-dependent hybrid": 3.11}, {"member": "50%", "r²SCAN+rVV10": 2.4, "PBEsol": 2.07, "LDA": 2.0, "HSE06": 3.57, "dielectric-dependent hybrid": 3.3}, {"member": "100%", "r²SCAN+rVV10": 2.78, "PBEsol": 2.46, "LDA": 2.39, "HSE06": 3.96, "dielectric-dependent hybrid": 3.84}], "agreement": {"margin": 0.02, "all methods": {"on_each_member's_sign": {"agree": 4, "disagree": 0}, "on_each_pair's_order": {"agree": 6, "disagree": 0}}, "PBEsol against r²SCAN+rVV10": {"on_each_member's_sign": {"agree": 4, "disagree": 0}, "on_each_pair's_order": {"agree": 6, "disagree": 0}, "mean_difference": -0.327, "mean_absolute_difference_as_percent_of_the_mean_size": 13.6, "mean_absolute_difference_in_changes_between_members_as_percent_of_their_mean_size": 3.8}, "LDA against r²SCAN+rVV10": {"on_each_member's_sign": {"agree": 4, "disagree": 0}, "on_each_pair's_order": {"agree": 6, "disagree": 0}, "mean_difference": -0.387, "mean_absolute_difference_as_percent_of_the_mean_size": 16.0, "mean_absolute_difference_in_changes_between_members_as_percent_of_their_mean_size": 4.9}, "HSE06 against r²SCAN+rVV10": {"on_each_member's_sign": {"agree": 4, "disagree": 0}, "on_each_pair's_order": {"agree": 6, "disagree": 0}, "mean_difference": 1.18, "mean_absolute_difference_as_percent_of_the_mean_size": 48.9, "mean_absolute_difference_in_changes_between_members_as_percent_of_their_mean_size": 3.3}, "dielectric-dependent hybrid against r²SCAN+rVV10": {"on_each_member's_sign": {"agree": 4, "disagree": 0}, "on_each_pair's_order": {"agree": 6, "disagree": 0}, "mean_difference": 0.897, "mean_absolute_difference_as_percent_of_the_mean_size": 37.2, "mean_absolute_difference_in_changes_between_members_as_percent_of_their_mean_size": 47.3}}}]}